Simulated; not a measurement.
{"formula": "Y6GeAs2S3", "space_group": "C2/m", "property": "plasma frequency and Fermi velocity", "method": {"name": "r²SCAN", "program": "The DFT code and BoltzTraP2 26.3.1", "known_error": "In our tests on 28 metals, its plasma frequencies missed the measured ones by 13% in the median and were mostly too high, most of all in the magnets Fe and FeSn, at 1.7 and 2.6 times the measured."}, "notes": ["BoltzTraP2 interpolated the bands from 614 irreducible k-points. The sums over the Fermi surface are at 300 K, without spin–orbit coupling. The plasma frequency is Drude's, unscreened. All electrons are taken to have one mean free path λ, which isn't calculated. Correlations that make electrons heavier are left out."], "values": {"plasma_frequency_eV": 4.2, "rms_fermi_velocity_1e5_m_per_s": 7.88, "resistivity_times_mean_free_path_1e-16_ohm_m2": 22.6, "lowest_plasma_frequency_eV": 4.17, "highest_plasma_frequency_eV": 4.26, "resistivity_times_mean_free_path_along_best_axis_1e-16_ohm_m2": 21.7, "resistivity_times_mean_free_path_along_worst_axis_1e-16_ohm_m2": 24.0}, "structure": {"cell": {"a": 17.55, "b": 4.038, "c": 8.05, "beta": 102.87}, "sites": [["Y", "4i", 0.1647, 0, 0.0822], ["Y", "4i", 0.1666, 0, 0.5828], ["Y", "4i", 0.4997, 0, 0.2462], ["Ge", "2a", 0, 0, 0], ["As", "4i", 0.3328, 0, 0.6656], ["S", "2c", 0, 0, 0.5], ["S", "4i", 0.3322, 0, 0.1675]], "relaxed_in": "r²SCAN", "starting_structure": "a calculated one from the Alexandria database"}, "ground_state": {"method": "r²SCAN", "program": "dft", "energy_above_hull_meV_per_atom": 16, "magnetic_order": "none"}, "notes_on_the_results": {"notes": ["The plasma frequency is 4.26 eV at 20° from the normal to the ab plane, 4.19 along b and 4.17 at 20° from a, with a root mean square of 4.20. On their own k-mesh, these sums have 0.25 states per eV and atom at the Fermi level.", "The resistivity times λ is 21.7 × 10⁻¹⁶ Ω m² along b, 22.3 at 11° from the normal to the ab plane and 24.0 at 11° from a, with a harmonic mean of 22.6."]}, "run_times": {"this_property": ["r²SCAN single point with band energies, 5 runs (12 atoms, 160 k-points): from 12 s (bands at 82 k-points) to 28 s (bands at 614 k-points) on 16 vCPUs (AMD EPYC), summing to 99 s.", "BoltzTraP2, band interpolation and Boltzmann transport, 3 runs (12 atoms, 3 bands): from 6 s (82 irreducible k-points) to 7 s (239 irreducible k-points) on 4 vCPUs (AMD EPYC), summing to 19 s.", "Together these used 28 vCPU-minutes."]}}